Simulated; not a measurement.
{"formula": "C13H15Cl4N3O2Sn", "space_group": "P-1", "property": "orbital make-up of the electronic states", "method": {"name": "r²SCAN+rVV10, with Löwdin's projections of the states", "program": "our DFT code", "known_error": "In our tests on 61 crystals, our DFT code and VASP agreed within 0.05 eV on a centre and 1 point on a share nine times in ten, but another choice of orbitals often changes a share by 10 to 60% of itself, and typically moves a centre by 0.1 eV, or by 0.3 for an early metal's d and 0.7 for a metal's p."}, "notes": ["Our DFT code projects the states on free atoms' orbitals, made orthogonal by Löwdin's method, and our own script averages over energy, so counts and shares are approximate.", "A shell's centre is the mean energy of the middle 80% of its filled states, over all its element's atoms, and its marks are the means around their 10% and 90% points. Its count includes its share of the bonds, so a formally empty shell has one too.", "Energies are from the valence-band top, and states are counted down to −12 eV, or −17 for Sn 5s. A shell may have gaps between its marks, so its centre is a mean and needn't be a level. Weight in a distant band can pull a mark far out, and the centre too.", "The shares of the highest filled and the lowest empty state are means over any states that are degenerate with them. Those within 0.3 eV can differ, since a flatter band nearby can outweigh that state.", "The rest of the states lies in shells that aren't named, such as most elements' outer s, or in no orbital, as between the atoms.", "These states are calculated without spin–orbit coupling, which would split Sn 5p.", "The remaining notes are on the crystal's structure and ground state.", "In a crystal of molecules, the gap in r²SCAN+rVV10 was typically 35 to 45% narrower than by G₀W₀ in our tests."], "caution": "Some of these results are doubtful; see the notes after them.", "values": {"filled_shells": {"N 2p": {"electrons_per_atom": 3.3, "centre_eV": -5.66, "lower_mark_eV": -10.2, "upper_mark_eV": -1.0}, "H 1s": {"electrons_per_atom": 0.7, "centre_eV": -5.9, "lower_mark_eV": -10.1, "upper_mark_eV": -3.4}, "Sn 5s": {"electrons_per_atom": 1.0, "centre_eV": -8.7, "lower_mark_eV": -15.2, "upper_mark_eV": -5.4}, "Sn 5p": {"electrons_per_atom": 1.1, "centre_eV": -4.2, "lower_mark_eV": -7.5, "upper_mark_eV": -3.1}, "C 2p": {"electrons_per_atom": 2.7, "centre_eV": -5.39, "lower_mark_eV": -9.7, "upper_mark_eV": -1.9}, "O 2p": {"electrons_per_atom": 4.7, "centre_eV": -3.8, "lower_mark_eV": -8.0, "upper_mark_eV": -1.2}, "Cl 3p": {"electrons_per_atom": 5.5, "centre_eV": -2.07, "lower_mark_eV": -4.1, "upper_mark_eV": -1.3}}, "shares_within_0.3_eV_of_the_valence_band_top_percent": {"N 2p": 53, "C 2p": 33, "H 1s": 11, "Cl 3p": 2, "the rest": 1}, "shares_within_0.3_eV_of_the_conduction_band_bottom_percent": {"C 2p": 64, "N 2p": 16, "O 2p": 13, "Cl 3p": 2, "Sn 5s": 1, "Sn 5p": 1, "the rest": 4}, "shares_of_the_highest_filled_state_percent": {"N 2p": 50, "C 2p": 37, "H 1s": 10, "Cl 3p": 2, "the rest": 1}, "shares_of_the_lowest_empty_state_percent": {"C 2p": 60, "N 2p": 19, "O 2p": 10, "Cl 3p": 3, "Sn 5s": 2, "Sn 5p": 1, "the rest": 4}}, "structure": {"cell": {"a": 7.604, "b": 9.918, "c": 13.343, "alpha": 68.93, "beta": 83.81, "gamma": 67.56}, "sites": [["N", "2i", 0.1252, 0.0799, 0.1207], ["N", "2i", 0.1726, 0.67, 0.5684], ["N", "2i", 0.3727, 0.8598, 0.9041], ["H", "2i", 0.0691, 0.1331, 0.1766], ["H", "2i", 0.0794, 0.8813, 0.2174], ["H", "2i", 0.1733, 0.275, 0.0169], ["H", "2i", 0.2245, 0.5059, 0.4969], ["H", "2i", 0.2257, 0.7384, 0.0928], ["H", "2i", 0.2356, 0.7008, 0.9304], ["H", "2i", 0.3057, 0.9768, 0.4907], ["H", "2i", 0.3159, 0.1566, 0.881], ["H", "2i", 0.3354, 0.0083, 0.7417], ["H", "2i", 0.409, 0.6253, 0.3496], ["H", "2i", 0.4456, 0.6681, 0.8563], ["H", "2i", 0.4604, 0.8591, 0.3498], ["H", "2i", 0.4611, 0.622, 0.997], ["H", "2i", 0.4856, -0.0082, 0.1823], ["H", "2i", 0.4446, 0.1524, 0.2226], ["Sn", "2i", 0.027, 0.5675, 0.7129], ["C", "2i", 0.0984, 0.8615, 0.6545], ["C", "2i", 0.1382, 0.9325, 0.1423], ["C", "2i", 0.1905, 0.1569, 0.0285], ["C", "2i", 0.1916, 0.8001, 0.5669], ["C", "2i", 0.2193, 0.856, 0.0722], ["C", "2i", 0.2463, 0.6099, 0.4918], ["C", "2i", 0.2717, 0.0879, 0.9545], ["C", "2i", 0.2912, 0.9321, 0.9742], ["C", "2i", 0.2928, 0.8728, 0.4887], ["C", "2i", 0.3489, 0.6773, 0.4104], ["C", "2i", 0.3749, 0.8084, 0.4101], ["C", "2i", 0.3785, 0.7041, 0.9233], ["C", "2i", 0.4477, 0.9363, 0.8043], ["O", "2i", 0.0108, 0.7794, 0.7243], ["O", "2i", 0.1036, 0.9811, 0.6582], ["Cl", "2i", 0.086, 0.3363, 0.6739], ["Cl", "2i", 0.1367, 0.4804, 0.1217], ["Cl", "2i", 0.2703, 0.2942, 0.3914], ["Cl", "2i", 0.3378, 0.4469, 0.8067]], "relaxed_in": "r²SCAN+rVV10", "starting_structure": "a measured one from the Crystallography Open Database"}, "ground_state": {"method": "r²SCAN+rVV10", "program": "our DFT code", "energy_above_hull_meV_per_atom": 200, "magnetic_order": "none"}, "notes_on_the_results": {"notes": ["What a shell has below the lowest energy that is counted, as in the 2s bands of N, O and F, is left out, so its count can be short. That limit may run through a band here, so the marks and centres of N 2p and H 1s may depend on it."]}, "run_times": {"this_property": ["Our DFT code, r²SCAN+rVV10 single point with density of states (76 atoms, 36 k-points, 280-point k-mesh for the density of states): 5.2 min on 16 vCPUs (AMD EPYC)."]}}